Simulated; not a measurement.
{"formula": "Ba2Cd2Sb3", "space_group": "C2/m", "property": "Mössbauer parameters", "of": {"nucleus": "121Sb"}, "method": {"name": "r²SCAN+rVV10", "program": "dft", "known_error": "In our tests its isomer shifts missed 16 measured ones by 0.5 mm/s on average, and its quadrupole couplings missed 83 measured ones of various elements, three of them Sb's, by 10% in the median."}, "notes": ["The parameters are for atoms at rest. Velocities are for the γ ray of 37.13 keV. The coupling is eQVzz, for the ground level's tabulated quadrupole moment Q of −543 mb (Stone, IAEA, INDC(NDS)-0833, 2021). A site's number counts its element's sites in the structure's order.", "The isomer shift is against InSb, from the density at the nucleus by a straight line that is fitted to the measured shifts of 16 sites. In our tests that line put InSb itself at +0.47 mm/s, and not at zero. How well it ranks similar crystals hasn't been tested.", "Spin–orbit coupling is left out, which can move the gradients at and beside Sb. In our tests it moved some heavy elements' by next to nothing, and Bi's in Bi₂Se₃ by over half."], "caution": "The crystal's structure or ground state is in some doubt; see the notes after the results.", "values": {"sites": {"Sb1": {"isomer_shift_mm_per_s": 0.73, "quadrupole_coupling_mm_per_s": 3.3, "Vzz_1e21_V_per_m2": -7.53, "asymmetry": 0.51, "Vzz_axis": "towards a neighbouring Cd"}, "Sb2": {"isomer_shift_mm_per_s": 0.62, "quadrupole_coupling_mm_per_s": 4.61, "Vzz_1e21_V_per_m2": -10.5, "asymmetry": 0.63, "Vzz_axis": "at 66° to its shortest bond (to Cd)"}, "Sb3": {"isomer_shift_mm_per_s": 0.32, "quadrupole_coupling_mm_per_s": -16.64, "Vzz_1e21_V_per_m2": 37.9, "asymmetry": 0.71, "Vzz_axis": "towards a neighbouring Sb"}}, "mean_isomer_shift_mm_per_s": 0.56}, "structure": {"cell": {"a": 18.131, "b": 4.846, "c": 13.45, "beta": 126.84}, "sites": [["Ba", "4i", 0.1018, 0, 0.4439], ["Ba", "4i", 0.2359, 0, 0.8372], ["Cd", "4i", 0.0908, 0, 0.1529], ["Cd", "4i", 0.4581, 0, 0.1897], ["Sb", "4i", 0.1126, 0, 0.9572], ["Sb", "4i", 0.3454, 0, 0.6971], ["Sb", "4i", 0.4193, 0, 0.375]], "relaxed_in": "r²SCAN+rVV10", "starting_structure": "a measured one from the Crystallography Open Database"}, "ground_state": {"method": "r²SCAN+rVV10", "program": "dft", "energy_above_hull_meV_per_atom": 0, "magnetic_order": "none"}, "notes_on_the_results": {"notes": ["By Löwdin's projections, Sb1's valence shell holds 1.67 s and 4.32 p electrons, of which the p orbital along the axis of Vzz holds 1.49 electrons, and the two across it 1.42 each on average; Sb2's valence shell holds 1.65 s and 4.23 p electrons, of which the p orbital along the axis of Vzz holds 1.43 electrons, and the two across it 1.40 each on average; Sb3's valence shell holds 1.59 s and 3.81 p electrons, of which the p orbital along the axis of Vzz holds 0.97 electrons, and the two across it 1.42 each on average. These counts move charge from anions to cations, so they compare only between sites with like neighbours, and to about 0.03 electron. In our tests such counts followed large changes of a gradient, but not always those of about 10%. In a few test crystals an s electron was worth about −19 mm/s of shift, and a p electron +1.", "The remaining notes are on the crystal's structure and ground state.", "In r²SCAN+rVV10, a gap as narrow as this crystal's is often half the real one, or less."]}, "run_times": {"this_property": ["r²SCAN+rVV10 single point with electric field gradients (14 atoms, 80 k-points): 15 s on 16 vCPUs (AMD EPYC).", "r²SCAN+rVV10 single point (14 atoms, 80 k-points): 20 s on 16 vCPUs (AMD EPYC).", "Together these used 9.3 vCPU-minutes."]}}